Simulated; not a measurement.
{"formula": "KEuGeS4", "space_group": "P2_1", "property": "the optical frequencies, with the atoms that move in each", "method": {"name": "lattice dynamics at Γ, starting from the crystal as relaxed in PBEsol", "program": "our DFT code", "run_in": "PBEsol", "as_run": ["Our DFT code calculated the vibrations at Γ by perturbation theory in PBEsol, for the relaxed crystal, in its magnetic order."], "in_general": "The harmonic frequencies at the zone centre of the primitive cell are calculated in the ground state's own method and magnetic order, for a metal or an insulator. They leave out the longitudinal shift, anharmonicity and the rest of the zone, so they can't show that a crystal is stable. Against 15 or more crystals' measurements, r²SCAN's and HSE06's highest frequency was typically 2 or 3% off, more if soft. Our DFT code gives the force constants, or VASP the forces on displaced atoms, from which our own scripts take them. The scripts impose the crystal's symmetry and the acoustic sum rule, and find the modes.", "caveats": ["The ground state's runs didn't search the filling of the open d or f shell, so a state of lower energy, perhaps with a gap, may have been missed."]}, "notes": ["Our DFT code calculated the vibrations at Γ by perturbation theory in PBEsol, for the relaxed crystal, in its magnetic order."], "structure": {"cell": {"a": 6.59, "b": 6.507, "c": 8.667, "beta": 107.68}, "sites": [["K", "2a", 0.2333, 0, 0.4361], ["Eu", "2a", 0.2692, 0.9741, 0.9443], ["Ge", "2a", 0.2752, 0.514, 0.1793], ["S", "2a", 0.0721, 0.5699, 0.9275], ["S", "2a", 0.0788, 0.5181, 0.3421], ["S", "2a", 0.4741, 0.256, 0.7729], ["S", "2a", 0.482, 0.2374, 0.2111]], "relaxed_in": "PBEsol", "starting_structure": "a measured one from the Crystallography Open Database"}, "values": {"lowest_optical_vibration_at_Γ_in_cm⁻¹": 62, "highest_vibration_at_Γ_without_the_longitudinal_shift_in_cm⁻¹": 401}, "notes_on_the_results": {"notes": ["Optical vibrations at Γ in cm⁻¹, each with the element that has the largest share of its kinetic energy: 62 (54% K), 63 (36% K), 64 (70% K), 69 (38% K), 69 (51% Eu), 75 (56% Eu), 76 (40% Eu), 87 (38% K), 95 (46% K), 100 (42% K), 105 (31% Eu), 110 (64% S), 111 (48% S), 112 (49% S), 118 (55% K), 124 (36% Eu), 125 (39% Eu), 135 (58% S), 135 (96% S), 159 (91% S), 167 (96% S), 177 (84% S), 181 (91% S), 184 (89% S), 195 (92% S), 211 (91% S), 214 (83% S), 214 (84% S), 217 (86% S), 224 (92% S), 228 (92% S), 355 (96% S), 358 (83% S), 359 (72% S), 359 (84% S), 379 (67% S), 381 (69% S), 398 (67% S), 401 (67% S).", "Each element's frequency in cm⁻¹, if one of its atoms moved in every primitive cell, all in step, with the other atoms held, as a root mean square over sites and directions: K 89, Eu 102, Ge 237 and S 236. The root mean square of all the frequencies at Γ, with the three acoustic ones as zero, is 206 cm⁻¹."]}, "run_times": {"this_calculation": ["Our DFT code, PBEsol DFPT Γ-point phonons with their ground state (14 atoms, 240 k-points, spin-polarised): 80 min on 16 vCPUs (AMD EPYC)."]}}